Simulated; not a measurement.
{"formula": "Mg3CdTe4", "space_group": "P-43m", "property": "Seebeck coefficient against doping and temperature", "of": {"carriers": "electrons"}, "method": {"name": "Boltzmann equation at a constant relaxation time, on HSE06's bands with spin–orbit coupling, as our own script fitted them to its levels and r²SCAN's", "program": "The DFT code and BoltzTraP2 26.3.1"}, "notes": ["BoltzTraP2 interpolated the bands from 50 k-points that symmetry leaves distinct, and misses further points near the edges by about 1 meV.", "Each mass is that of one parabolic band with as many electrons and the same conductivity or Seebeck coefficient.", "While one sign of carrier conducts, the coefficient depends on how the relaxation time changes with energy, and not on its length. The second set of values has scattering in proportion to the density of states, which in doped crystals missed measurements by more, nearly always falling short, and sometimes had the wrong sign.", "Doping only moves the Fermi level in the static crystal's bands, which is crude at 10²¹ per cm³. Phonon drag and polarons are left out, and whether the crystal can be so doped or so heated isn't calculated.", "The remaining notes are on the crystal's structure and ground state.", "The gap in r²SCAN+rVV10 is typically 20 to 30% too narrow, by our tests.", "With spin–orbit coupling a gap in r²SCAN+rVV10 is usually too narrow, so it needn't be nearer the real one than the gap without."], "caution": "Some of these results are doubtful; see the notes after them.", "structure": {"cell": {"a": 6.458}, "sites": [["Mg", "3c", 0, 0.5, 0.5], ["Cd", "1a", 0, 0, 0], ["Te", "4e", 0.253, 0.253, 0.253]], "relaxed_in": "r²SCAN+rVV10", "starting_structure": "an ordered model of a disordered alloy, made by putting other elements into a structure from the Materials Project or the Crystallography Open Database and relaxing it with the learned potential PET-OMat"}, "values": {"net_doping_per_cm3": [1e+18, 1e+19, 1e+20, 1e+21], "seebeck_coefficient_microvolt_per_K": {"300 K": [-272, -106, -40, null], "600 K": [-366, -182, -77, null], "900 K": [-432, -244, -113, null]}, "seebeck_coefficient_with_scattering_by_density_of_states_microvolt_per_K": {"300 K": [-222, -69, 0, null], "600 K": [-307, -126, -8, null], "900 K": [-358, -168, -26, null]}, "conductivity_over_relaxation_time_1e18_per_ohm_m_s": {"300 K": [0.15, 1.4, 11, null], "600 K": [0.14, 1.4, 11, null], "900 K": [0.13, 1.3, 10, null]}, "fermi_level_above_the_conduction_band_bottom_eV": {"300 K": [-0.01, 0.09, 0.35, null], "600 K": [-0.09, 0.06, 0.33, null], "900 K": [-0.19, 0.01, 0.3, null]}, "conductivity_mass_in_electron_masses": {"300 K": [0.18, 0.2, 0.26, null], "600 K": [0.2, 0.21, 0.27, null], "900 K": [0.22, 0.22, 0.28, null]}, "seebeck_mass_in_electron_masses": {"300 K": [0.18, 0.18, 0.29, null], "600 K": [0.18, 0.19, 0.29, null], "900 K": [0.21, 0.21, 0.3, null]}, "highest_power_factor_over_relaxation_time_1e10_W_per_m_K2_s": {"300 K": 1.8, "600 K": 6.6, "900 K": 15}, "doping_at_that_power_factor_per_cm3": {"300 K": 1e+20, "600 K": 2e+20, "900 K": 3e+20}, "seebeck_coefficient_at_that_power_factor_microvolt_per_K": {"300 K": -37, "600 K": -63, "900 K": -80}, "with_a_coefficient_of_at_least_100_microvolt_per_K": {"highest_power_factor_over_relaxation_time_1e10_W_per_m_K2_s": {"300 K": 1.7, "600 K": 5.2, "900 K": 14}, "doping_at_that_power_factor_per_cm3": {"300 K": 6e+18, "600 K": 4e+19, "900 K": 1e+20}, "seebeck_coefficient_at_that_power_factor_microvolt_per_K": {"300 K": -134, "600 K": -100, "900 K": -101}}, "gap_of_these_bands_eV": 2.47}, "ground_state": {"method": "r²SCAN+rVV10", "program": "dft", "energy_above_hull_meV_per_atom": 2, "magnetic_order": "none"}, "notes_on_the_results": {"notes": ["The bands are r²SCAN's, corrected by a fit to HSE06's own levels at 34 k-points. Near the edges the fit misses a point that is left out of it by about 1 meV, on average.", "The bands have a gap of 2.47 eV, against a gap of 2.20 eV in r²SCAN with spin–orbit coupling.", "Within 0.3 eV of their bottom, the conduction bands have minima at Γ (one valley) and at R (one valley, 0.28 eV higher). Valleys with a barrier of under 15 meV between them count as one.", "A null Seebeck coefficient at one doping is where the Fermi level would lie over 0.5 eV beyond the gap, which wasn't calculated.", "The highest power factor is sought among the dopings of 10¹⁷ to 10²¹ per cm³ that give the coefficient the carriers' own sign, and leave the Fermi level within 0.5 eV of the gap. At 900 K it is still rising at one of those limits. At 300, 600 and 900 K its coefficient is under 100 μV/K in size, so the carriers' own conduction of heat would leave a poor thermoelectric."], "on_the_method": {"known_error": "In our only tests with gaps over 1 eV in r²SCAN, on three oxides and TiCoSb, whose gaps reach 2.2 eV, it fell short of all 14 measured coefficients, typically by a third."}}, "run_times": {"this_property": ["r²SCAN single point, 2 runs (8 atoms): 12 s (32 k-points) and 12 s (128 k-points) on 4 vCPUs (Intel Xeon).", "r²SCAN single point with band energies, 2 runs (8 atoms, 32 k-points): 8 s (bands at 2 k-points) and 13 s (bands at 19 k-points) on 4 vCPUs (Intel Xeon).", "r²SCAN+SOC single point with band energies, 3 runs (8 atoms, 32 k-points): from 11 s (bands at 2 k-points) to 31 s (bands at 14 k-points) on 4 vCPUs, summing to 61 s.", "r²SCAN+SOC single point with band energies, 2 runs (8 atoms, 32 k-points): 11 s (bands at 16 k-points) and 21 s (bands at 46 k-points) on 16 vCPUs (AMD EPYC).", "Gaussian-process model of a hybrid's correction to the bands, 3 runs: 1 s each on 4 vCPUs (AMD EPYC), summing to 3 s.", "HSE06+SOC single point with band energies, 2 runs (8 atoms, 3×3×3 k-mesh, light settings): 4.6 min (bands at 12 k-points) and 4.7 min (bands at 18 k-points) on 16 vCPUs (AMD EPYC).", "BoltzTraP2, band interpolation and Boltzmann transport (8 atoms, 24 bands, 50 irreducible k-points): 9 s on 4 vCPUs (AMD EPYC).", "BoltzTraP2, band interpolation and search for valleys (8 atoms, 24 bands, 50 irreducible k-points): 4 s on 4 vCPUs (AMD EPYC).", "Together these used 2.8 vCPU-hours."]}}